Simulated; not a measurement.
{"formula": "Mg3ZnSe4", "space_group": "P-43m", "property": "point defect", "of": {"defect": "Se vacancy"}, "method": {"name": "DD-RSH-CAM supercell at one k-point, with the atoms held where r²SCAN+rVV10 left them after a search in PBEsol, and corrected for its size", "program": "VASP 6.6.1, with our DFT code for the band gap and the permittivities, and pydefect 0.10.1 for the correction", "known_error": "Seven anion vacancies' levels were 0.2 eV from measured ones on average."}, "notes": ["Charges from +2 to −2 were calculated, in a supercell of 48 atoms whose images lie 10.1 Å apart. There, at one mean-value k-point, away from Γ, VASP relaxed 13 defect structures with PBEsol, and then, with r²SCAN+rVV10, the best at each charge that the defect held. A relaxation stops, often at its first step in the second functional, once it is predicted to gain under 4 meV more in the first or 8 meV in the second, and that gain is counted. One that runs out of steps may have up to 50 meV left. The size correction (after Kumagai and Oba) uses a static permittivity of 7.3.", "The remaining notes are on the crystal's structure and ground state.", "The gap in r²SCAN+rVV10 is typically 20 to 30% too narrow, by our tests."], "values": {"host_band_gap_eV": 4.12, "stable_charges": [2, 0, -1], "further_charges_may_be_stable": true, "transition_levels": [{"charges": "+2/0", "above_valence_band_eV": 2.49, "below_conduction_band_eV": 1.63}, {"charges": "0/-1", "above_valence_band_eV": 3.91, "below_conduction_band_eV": 0.21}]}, "structure": {"cell": {"a": 5.857}, "sites": [["Mg", "3c", 0, 0.5, 0.5], ["Zn", "1a", 0, 0, 0], ["Se", "4e", 0.2434, 0.2434, 0.2434]], "relaxed_in": "r²SCAN+rVV10", "starting_structure": "a calculated one from the Alexandria database"}, "ground_state": {"method": "r²SCAN+rVV10", "program": "our DFT code", "energy_above_hull_meV_per_atom": 31, "magnetic_order": "none"}, "notes_on_the_results": {"notes": ["VASP then ran DD-RSH-CAM on five of the defect's structures and on the perfect cell, with the atoms held. Those are the states that were stable in r²SCAN or might become so, and the hybrid hasn't tested any other charge. The valence-band top is the perfect cell's highest level, moved by r²SCAN's step from its k-point to the true top, and the gap of 4.1 eV is DD-RSH-CAM's by our DFT code. DD-RSH-CAM's share of exact exchange falls from 100% at short range to 21% at long range, which is the inverse of the crystal's electronic permittivity, and is half way between at 0.4 Å.", "As the Fermi level rises through the gap, the defect's charge goes from +2 to 0, then −1. (+2/0) lies 2.49 eV above the valence-band top and 1.63 eV below the conduction-band bottom. It takes more than one electron at once, but there the charge +1 lies 0.07 eV higher, so near that a negative U isn't shown. (0/−1) lies 3.91 eV above the valence-band top and 0.21 eV below the conduction-band bottom.", "Counting from the valence-band top, the study from r²SCAN+rVV10's energies, in HSE06's gap of 3.2 eV, has (+2/0) at 1.77 eV; (0/−1) at 3.17 eV. That puts (+2/0) 1.48 eV and (0/−1) 0.07 eV below HSE06's conduction-band bottom.", "At a charge of +2, its nearest Zn (at first 2.47 Å away) moves about 0.7 Å outwards, and its 3 nearest Mg (at first 2.56 Å away) move about 0.6 Å outwards. At a charge of 0, its nearest Zn (at first 2.47 Å away) moves about 0.6 Å inwards, and its 3 nearest Mg (at first 2.56 Å away) move about 0.3 Å inwards. At a charge of −1, with one unpaired electron and 41% of the atoms' spin on one Zn, its nearest Zn (at first 2.47 Å away) moves about 0.55 Å inwards, and its 3 nearest Mg (at first 2.56 Å away) move about 0.45 Å inwards."]}, "run_times": {"this_property": ["Our DFT code, r²SCAN DFPT permittivity and Born charges with their ground state (8 atoms, 5×5×5 k-mesh, further k-points of its own for the field's response): 39 s on 4 vCPUs (Intel Xeon Platinum 8259CL).", "Our DFT code, RPA@r²SCAN dielectric matrix at one q-point with its ground state (8 atoms, 4 k-points, 838 empty bands, 150 eV screening cutoff): 11 s on 16 vCPUs (AMD EPYC).", "Our DFT code, DD-RSH-CAM single point (8 atoms, 54 k-points): 12 s on 16 vCPUs (AMD EPYC).", "Our DFT code, r²SCAN single point, 2 runs (8 atoms): 7 s (54 k-points) and 27 s (256 k-points) on 4 vCPUs.", "Our DFT code, r²SCAN single point with band energies, 3 runs (8 atoms): from 4 s (54 k-points, bands at 2 k-points) to 9 s (54 k-points, bands at 19 k-points) on 4 vCPUs, summing to 21 s.", "Our DFT code, HSE06 single point (8 atoms, 54 k-points): 9 s on 16 vCPUs (AMD EPYC).", "Our DFT code, r²SCAN DFPT Γ-point phonons, permittivity and Born charges with their ground state (8 atoms, 5×5×5 k-mesh, further k-points of its own for the field's response): 71 s on 4 vCPUs (Intel Xeon 6975P-C).", "pydefect, finite-size charge corrections, 18 runs: 2 to 4 s each on 4 vCPUs (AMD EPYC), summing to 48 s.", "Its runs, timed or not, include those on the perfect crystal, and the semilocal search for the defect's structures."]}}